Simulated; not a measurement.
{"material": "Ag(001) on WC-ended W₂C(110) (ζ-Fe₂N structure)", "family": "metal films on conducting carbides and nitrides", "design": {"metal": "Ag(001)", "substrate": "W2C(110):WC"}, "interface": "Ag(001) on WC-ended W₂C(110) (ζ-Fe₂N structure)", "metal_structure": "fcc", "model": "A clean film on a clean face, at 0 K. It is strained to a common cell with at least six of its atoms to a layer, and never to a smaller one or a multiple of that, even where the two lattices match, so it usually meets the face at many different sites. The work of adhesion is the work to part them, or twice the metal's surface energy if that is less. The contact angle follows from it by the Young–Dupré equation.", "method": "r²SCAN+rVV10 with PAW at 450 eV, in the DFT code. The learned potential PET-MAD searched for the face's reconstruction and the film's placing, and DFT relaxed the lowest that it found, with the ceramic's lower half held and the film's outer layers rigid. There is no dipole correction. Each material's crystal and surface energy, and an insulator's band edges, were calculated once beforehand, and aren't among this design's timed runs.", "check_against_measurements": {"summary": "The work of adhesion was compared with published wetting, mostly read at second hand (Samsonov 1980, Xiao 1996, Nicholas 1998, Frage 2002, and others). Nearly all is of liquid drops, whose works were divided by 0.78, the median ratio of the liquids' measured tensions to the calculated surface energies. Only six pairs on these crystals were scored, too few for a verdict. Changes between Ag, Cu, Co and Ni on TiN were 0.89 J/m² off, against 1.68 for predicting none. The one change of substrate was 2.7 J/m² off, against a single doubtful angle for Co on ZrN, so the least change is supported only for a change of metal. On TiN and TiC, Ag, Cu, Co and Sn came out 0.5 to 1.2 J/m² too high. Pairs that reacted in the laboratory or were disputed were left out, though some are allowed here, such as Co on TiC. The angle was not scored, and the height is unchecked. Those six are all on the rock salt structure. Two that were found later, Cu on Mo₂C and Ag on Ti₂SnC, were missed by 0.1 and 0.2 J/m². The second was calculated to wet fully, so its value is just twice silver's surface energy. The other structures are unchecked, as are films of Sb, Bi and compounds.", "properties": {"work of adhesion": {"bar": "missed, with an error in a change of 1.30 J/m² where at most 0.45 was allowed, on 4 independent changes where 8 were needed", "least_change_taken_as_resolved": "1.5 J/m²"}}}, "warnings": ["This face's ending names its highest atoms, or an ionic crystal's highest cation, which needn't make up its whole outer plane."], "work_of_adhesion_J_per_m2": 2.32, "work_to_part_J_per_m2": 2.32, "work_to_part_before_sides_relax_J_per_m2": 2.84, "work_to_part_by_PET_MAD_J_per_m2": 1.78, "given_back_as_sides_relax_J_per_m2": {"film": 0.42, "ceramic": 0.1}, "contact_angle_degrees": 38, "metal_surface_energy_J_per_m2": 1.29, "ceramic_surface_energy_mean_of_both_faces_J_per_m2": 3.34, "first_layer_above_highest_ceramic_atom_angstrom": 1.72, "first_layer_to_nearest_ceramic_atom": {"Ag–W": {"least_angstrom": 2.64, "mean_angstrom": 2.85, "film_atoms": 14, "film_atoms_near_the_least": 12, "near_means_within_angstrom": 0.35}, "Ag–C": {"least_angstrom": 2.16, "mean_angstrom": 2.65, "film_atoms": 14, "film_atoms_near_the_least": 8, "near_means_within_angstrom": 0.35}}, "in_the_top_angstrom_of_a_cell_of_the_bare_face": "2 C and 2 W", "area_angstrom2": 119.7, "film_principal_strains": [0.0676, -0.0358], "angle_as_laid_between_film_shortest_in_plane_bond_and_face_shortest_repeat_degrees": 10.5, "k_mesh": [3, 2, 1], "crystals": ["W₂C is indexed in Pbcn, with a = 4.710 Å, b = 6.064 Å, c = 5.195 Å, as DFT relaxed it. It started from the Materials Project's entry mp-2034, which PET-MAD relaxed first."], "structure_relaxed_by_PET_MAD": {"cell_angstrom": [[-7.679, 5.195, 0.0], [-7.679, -10.39, 0.0], [0.0, 0.0, 29.448]], "elements": ["W", "W", "W", "W", "W", "W", "C", "C", "C", "C", "C", "C", "C", "C", "C", "C", "C", "C", "W", "W", "W", "W", "W", "W", "W", "W", "W", "W", "W", "W", "W", "W", "W", "W", "W", "W", "W", "W", "W", "W", "W", "W", "C", "C", "C", "C", "C", "C", "C", "C", "C", "C", "C", "C", "W", "W", "W", "W", "W", "W", "W", "W", "W", "W", "W", "W", "W", "W", "W", "W", "W", "W", "W", "W", "W", "W", "W", "W", "C", "C", "C", "C", "C", "C", "C", "C", "C", "C", "C", "C", "W", "W", "W", "W", "W", "W", "W", "W", "W", "W", "W", "W", "W", "W", "W", "W", "W", "W", "Ag", "Ag", "Ag", "Ag", "Ag", "Ag", "Ag", "Ag", "Ag", "Ag", "Ag", "Ag", "Ag", "Ag", "Ag", "Ag", "Ag", "Ag", "Ag", "Ag", "Ag", "Ag", "Ag", "Ag", "Ag", "Ag", "Ag", "Ag", "Ag", "Ag", "Ag", "Ag", "Ag", "Ag", "Ag", "Ag", "Ag", "Ag", "Ag", "Ag", "Ag", "Ag", "Ag", "Ag", "Ag", "Ag", "Ag", "Ag", "Ag", "Ag", "Ag", "Ag", "Ag", "Ag", "Ag", "Ag"], "positions_angstrom": [[-12.321, -3.177, 5.8], [-4.642, 2.018, 5.8], [-4.642, -3.177, 5.8], [-8.481, -4.616, 5.801], [-8.481, -9.812, 5.801], [-8.481, 0.579, 5.801], [-14.22, -3.981, 5.5], [-6.541, 1.214, 5.5], [-6.541, -3.981, 5.5], [-10.38, -3.813, 5.501], [-2.702, 1.382, 5.501], [-10.38, 1.382, 5.501], [-11.707, -1.305, 6.342], [-11.707, -6.5, 6.342], [-4.028, -1.305, 6.342], [-7.867, -1.293, 6.342], [-7.867, -6.488, 6.342], [-7.867, 3.902, 6.342], [-5.946, -5.66, 6.638], [-13.625, -5.66, 6.638], [-5.946, -0.465, 6.638], [-9.785, -2.133, 6.638], [-9.785, -7.328, 6.638], [-2.106, -2.133, 6.638], [-10.972, -4.827, 7.41], [-3.294, 0.368, 7.41], [-10.972, 0.368, 7.41], [-7.132, -8.162, 7.411], [-7.132, 2.228, 7.411], [-7.132, -2.967, 7.411], [-12.086, -2.178, 8.35], [-12.086, -7.373, 8.35], [-4.407, -2.178, 8.35], [-8.247, -0.42, 8.35], [-8.247, -5.616, 8.35], [-0.568, -0.42, 8.35], [-13.316, -4.79, 9.237], [-5.637, 0.405, 9.237], [-5.637, -4.79, 9.237], [-9.476, -3.002, 9.237], [-9.476, -8.198, 9.237], [-9.476, 2.193, 9.237], [-11.383, -3.923, 9.292], [-3.704, 1.272, 9.292], [-3.704, -3.923, 9.292], [-7.544, -9.065, 9.292], [-7.544, 1.325, 9.292], [-7.544, -3.87, 9.292], [-8.715, -1.299, 10.202], [-8.715, -6.494, 10.202], [-1.036, -1.299, 10.202], [-4.876, -6.494, 10.202], [-12.554, -6.494, 10.202], [-4.876, -1.299, 10.202], [-10.644, -0.422, 10.249], [-10.644, -5.617, 10.249], [-2.965, -0.422, 10.249], [-6.804, -7.371, 10.249], [-6.804, 3.019, 10.249], [-6.804, -2.176, 10.249], [-7.954, -4.78, 11.179], [-7.964, -9.976, 11.184], [-7.972, 0.418, 11.204], [-11.801, -3.01, 11.184], [-4.132, 2.185, 11.186], [-4.129, -3.02, 11.192], [-9.241, -2.17, 12.06], [-9.249, -7.369, 12.044], [-9.243, 3.013, 12.061], [-5.389, -5.618, 12.059], [-13.082, -5.617, 12.053], [-5.413, -0.423, 12.057], [-10.388, -4.86, 12.981], [-2.728, 0.34, 12.982], [-10.402, 0.329, 13.04], [-6.558, -8.132, 13.004], [-6.571, 2.262, 13.011], [-6.539, -2.937, 13.017], [-8.454, -3.906, 12.971], [-8.474, -9.094, 12.978], [-8.477, 1.29, 13.023], [-12.306, -3.895, 12.981], [-4.64, 1.313, 12.989], [-4.622, -3.896, 13.017], [-12.097, -1.198, 15.764], [-12.067, -6.36, 15.751], [-4.368, -1.178, 15.695], [-8.228, -1.46, 15.802], [-8.22, -6.612, 15.742], [-8.284, 3.797, 15.73], [-7.639, -0.423, 13.985], [-7.614, -5.616, 13.942], [-7.651, 4.792, 13.969], [-11.477, -2.198, 13.958], [-11.467, -7.368, 13.963], [-3.776, -2.165, 13.949], [-12.88, -4.738, 14.765], [-5.225, 0.489, 14.772], [-5.214, -4.742, 14.801], [-9.026, -3.08, 14.748], [-9.052, -8.25, 14.751], [-9.072, 2.13, 14.809], [-6.267, -7.429, 15.568], [-6.234, 3.071, 15.556], [-6.179, -2.135, 15.572], [-10.055, -0.489, 15.607], [-10.008, -5.6, 15.54], [-2.388, -0.341, 15.563], [-7.36, 0.58, 16.883], [-4.453, -0.664, 17.823], [-1.431, -1.525, 17.914], [-6.384, 2.917, 18.215], [-8.072, -2.977, 17.644], [-5.134, -3.67, 17.692], [-10.029, 1.012, 17.844], [-11.092, -5.512, 18.041], [-8.175, -5.885, 17.859], [-5.333, -6.497, 17.996], [-11.117, -3.115, 16.791], [-3.728, 2.06, 16.929], [-8.764, -8.935, 17.631], [-13.706, -4.346, 17.653], [-8.261, 1.784, 19.9], [-5.461, 0.975, 19.858], [-2.711, 0.394, 19.743], [0.044, -0.241, 19.862], [-8.87, -1.096, 19.724], [-6.186, -1.859, 19.706], [-3.381, -2.472, 19.834], [-12.027, -3.282, 19.788], [-9.359, -4.089, 19.824], [-6.615, -4.742, 19.871], [-3.823, -5.413, 19.93], [-12.615, -6.262, 20.075], [-9.873, -7.181, 19.831], [-7.114, -7.772, 19.79], [-7.146, 0.028, 21.91], [-4.403, -0.714, 21.91], [-1.661, -1.456, 21.91], [-6.597, 2.996, 21.91], [-7.694, -2.941, 21.91], [-4.952, -3.683, 21.91], [-9.888, 0.77, 21.91], [-10.985, -5.167, 21.91], [-8.243, -5.91, 21.91], [-5.5, -6.652, 21.91], [-10.437, -2.199, 21.91], [-3.855, 2.254, 21.91], [-8.791, -8.878, 21.91], [-13.728, -4.425, 21.91], [-8.243, 1.883, 23.948], [-5.5, 1.141, 23.948], [-2.758, 0.399, 23.948], [-0.016, -0.343, 23.948], [-8.791, -1.085, 23.948], [-6.049, -1.828, 23.948], [-3.306, -2.57, 23.948], [-12.082, -3.312, 23.948], [-9.34, -4.054, 23.948], [-6.597, -4.796, 23.948], [-3.855, -5.538, 23.948], [-12.631, -6.281, 23.948], [-9.888, -7.023, 23.948], [-7.146, -7.765, 23.948]]}, "structure_relaxed_by_DFT": {"cell_angstrom": [[-7.679, 5.195, 0.0], [-7.679, -10.39, 0.0], [0.0, 0.0, 29.448]], "elements": ["W", "W", "W", "W", "W", "W", "C", "C", "C", "C", "C", "C", "C", "C", "C", "C", "C", "C", "W", "W", "W", "W", "W", "W", "W", "W", "W", "W", "W", "W", "W", "W", "W", "W", "W", "W", "W", "W", "W", "W", "W", "W", "C", "C", "C", "C", "C", "C", "C", "C", "C", "C", "C", "C", "W", "W", "W", "W", "W", "W", "W", "W", "W", "W", "W", "W", "W", "W", "W", "W", "W", "W", "W", "W", "W", "W", "W", "W", "C", "C", "C", "C", "C", "C", "C", "C", "C", "C", "C", "C", "W", "W", "W", "W", "W", "W", "W", "W", "W", "W", "W", "W", "W", "W", "W", "W", "W", "W", "Ag", "Ag", "Ag", "Ag", "Ag", "Ag", "Ag", "Ag", "Ag", "Ag", "Ag", "Ag", "Ag", "Ag", "Ag", "Ag", "Ag", "Ag", "Ag", "Ag", "Ag", "Ag", "Ag", "Ag", "Ag", "Ag", "Ag", "Ag", "Ag", "Ag", "Ag", "Ag", "Ag", "Ag", "Ag", "Ag", "Ag", "Ag", "Ag", "Ag", "Ag", "Ag", "Ag", "Ag", "Ag", "Ag", "Ag", "Ag", "Ag", "Ag", "Ag", "Ag", "Ag", "Ag", "Ag", "Ag"], "positions_angstrom": [[-12.321, -3.177, 5.8], [-4.642, 2.018, 5.8], [-4.642, -3.177, 5.8], [-8.481, -4.616, 5.801], [-8.481, -9.812, 5.801], [-8.481, 0.579, 5.801], [-14.22, -3.981, 5.5], [-6.541, 1.214, 5.5], [-6.541, -3.981, 5.5], [-10.38, -3.813, 5.501], [-2.702, 1.382, 5.501], [-10.38, 1.382, 5.501], [-11.707, -1.305, 6.342], [-11.707, -6.5, 6.342], [-4.028, -1.305, 6.342], [-7.867, -1.293, 6.342], [-7.867, -6.488, 6.342], [-7.867, 3.902, 6.342], [-5.946, -5.66, 6.638], [-13.625, -5.66, 6.638], [-5.946, -0.465, 6.638], [-9.785, -2.133, 6.638], [-9.785, -7.328, 6.638], [-2.106, -2.133, 6.638], [-10.972, -4.827, 7.41], [-3.294, 0.368, 7.41], [-10.972, 0.368, 7.41], [-7.132, -8.162, 7.411], [-7.132, 2.228, 7.411], [-7.132, -2.967, 7.411], [-12.086, -2.178, 8.35], [-12.086, -7.373, 8.35], [-4.407, -2.178, 8.35], [-8.247, -0.42, 8.35], [-8.247, -5.616, 8.35], [-0.568, -0.42, 8.35], [-13.316, -4.79, 9.237], [-5.637, 0.405, 9.237], [-5.637, -4.79, 9.237], [-9.476, -3.002, 9.237], [-9.476, -8.198, 9.237], [-9.476, 2.193, 9.237], [-11.383, -3.923, 9.292], [-3.704, 1.272, 9.292], [-3.704, -3.923, 9.292], [-7.544, -9.065, 9.292], [-7.544, 1.325, 9.292], [-7.544, -3.87, 9.292], [-8.715, -1.299, 10.202], [-8.715, -6.494, 10.202], [-1.036, -1.299, 10.202], [-4.876, -6.494, 10.202], [-12.554, -6.494, 10.202], [-4.876, -1.299, 10.202], [-10.644, -0.422, 10.249], [-10.644, -5.617, 10.249], [-2.965, -0.422, 10.249], [-6.804, -7.371, 10.249], [-6.804, 3.019, 10.249], [-6.804, -2.176, 10.249], [-7.963, -4.781, 11.153], [-7.97, -9.974, 11.157], [-7.981, 0.419, 11.18], [-11.809, -3.013, 11.16], [-4.138, 2.183, 11.165], [-4.136, -3.021, 11.166], [-9.259, -2.146, 12.081], [-9.257, -7.35, 12.057], [-9.236, 3.038, 12.077], [-5.401, -5.638, 12.072], [-13.094, -5.645, 12.068], [-5.422, -0.445, 12.073], [-10.399, -4.841, 12.97], [-2.725, 0.351, 12.965], [-10.408, 0.365, 13.04], [-6.559, -8.159, 12.987], [-6.571, 2.237, 13.005], [-6.548, -2.966, 12.991], [-8.481, -3.904, 12.953], [-8.491, -9.096, 12.966], [-8.489, 1.293, 13.012], [-12.326, -3.897, 12.966], [-4.652, 1.309, 12.976], [-4.642, -3.894, 13.002], [-12.092, -1.206, 15.768], [-12.043, -6.378, 15.768], [-4.342, -1.243, 15.69], [-8.195, -1.434, 15.83], [-8.198, -6.587, 15.726], [-8.282, 3.838, 15.724], [-7.653, -0.464, 13.921], [-7.635, -5.654, 13.872], [-7.668, 4.749, 13.911], [-11.507, -2.152, 13.895], [-11.484, -7.323, 13.896], [-3.8, -2.122, 13.87], [-12.83, -4.74, 14.771], [-5.162, 0.47, 14.772], [-5.206, -4.761, 14.79], [-8.986, -3.077, 14.749], [-9.026, -8.244, 14.75], [-9.036, 2.157, 14.802], [-6.262, -7.429, 15.54], [-6.211, 3.092, 15.512], [-6.183, -2.126, 15.518], [-10.034, -0.542, 15.532], [-9.99, -5.608, 15.501], [-2.39, -0.328, 15.533], [-7.291, 0.579, 16.776], [-4.489, -0.602, 17.751], [-1.463, -1.503, 17.867], [-6.428, 2.923, 18.137], [-8.046, -2.985, 17.571], [-5.123, -3.683, 17.595], [-10.0, 1.06, 17.697], [-11.084, -5.493, 17.965], [-8.152, -5.882, 17.811], [-5.336, -6.504, 17.944], [-11.097, -3.118, 16.694], [-3.663, 2.059, 16.813], [-8.726, -8.914, 17.563], [-13.709, -4.378, 17.55], [-8.27, 1.774, 19.788], [-5.463, 1.011, 19.757], [-2.713, 0.402, 19.65], [0.049, -0.237, 19.751], [-8.841, -1.083, 19.572], [-6.163, -1.85, 19.608], [-3.387, -2.477, 19.712], [-12.021, -3.285, 19.666], [-9.356, -4.075, 19.719], [-6.596, -4.726, 19.768], [-3.779, -5.398, 19.785], [-12.613, -6.27, 19.946], [-9.864, -7.184, 19.711], [-7.106, -7.779, 19.703], [-7.135, 0.03, 21.746], [-4.392, -0.713, 21.746], [-1.65, -1.455, 21.746], [-6.586, 2.998, 21.746], [-7.683, -2.939, 21.746], [-4.941, -3.681, 21.746], [-9.877, 0.772, 21.746], [-10.974, -5.166, 21.746], [-8.232, -5.908, 21.746], [-5.489, -6.65, 21.746], [-10.426, -2.197, 21.746], [-3.844, 2.256, 21.746], [-8.78, -8.876, 21.746], [-13.717, -4.424, 21.746], [-8.232, 1.885, 23.784], [-5.489, 1.143, 23.784], [-2.747, 0.401, 23.784], [-0.004, -0.342, 23.784], [-8.78, -1.084, 23.784], [-6.038, -1.826, 23.784], [-3.295, -2.568, 23.784], [-12.071, -3.31, 23.784], [-9.329, -4.052, 23.784], [-6.586, -4.794, 23.784], [-3.844, -5.537, 23.784], [-12.62, -6.279, 23.784], [-9.877, -7.021, 23.784], [-7.135, -7.763, 23.784]]}, "run_times": ["search of a film's placings with PET-MAD (164 atoms): 122 s on 16 vCPUs (Intel Xeon).", "r²SCAN+rVV10 relaxation of a slab, 5 runs (56 to 164 atoms): 120 to 1,257 s each on 16 vCPUs (AMD EPYC, Intel Xeon)."]}